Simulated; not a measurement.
{"formula": "LaFeRuGe2", "space_group": "I-4m2", "property": "magnetocrystalline anisotropy and orbital moments", "method": {"name": "r²SCAN with spin–orbit coupling, in the projected form, by second variation, summed by tetrahedra", "program": "dft", "known_error": "On 20 ferromagnetic metals in our tests, given their measured structures and orders, it had the measured easy direction for 16 and the anisotropy constant within a factor of two for 10, but another order can reverse its sign. r²SCAN has no unique form for spins that can tilt. On 60 random magnets with small cells, in the DFT code but with smearing, older PAW data and coarser k-meshes, the spin–orbit part in its multicollinear form, which we trust less, differed from the projected form's by a median of 21%, and had the other sign for 6. In the projected form, second variation came within 10% of self-consistent runs for 56 of the 58 of those that had both."}, "notes": ["In the calculated order, spins are opposed in half of the Fe–Fe pairs at 4.10 Å and in all at 5.80 Å. The real crystal's pattern can be another.", "The anisotropy is for 0 K, and includes the dipolar energy. We haven't tested the orbital moments against measurements.", "The remaining notes are on the crystal's structure and ground state.", "r²SCAN puts the magnetic metals Cr, Fe and Co too low in energy beside many of their compounds, so one that has been made can seem unstable, most of all where that element is among its competing phases.", "r²SCAN can give a metal moments that are too large, or that the real one lacks, and can choose the wrong order."], "caution": "The crystal's structure or ground state is in some doubt; see the notes after the results.", "structure": {"cell": {"a": 4.105, "c": 10.953}, "sites": [["La", "2a", 0, 0, 0], ["Fe", "2c", 0, 0.5, 0.25], ["Ru", "2d", 0, 0.5, 0.75], ["Ge", "4e", 0, 0, 0.3741]], "relaxed_in": "r²SCAN", "starting_structure": "a calculated one from the Alexandria database"}, "values": {"anisotropy_constant_MJ_per_m3": 0.18, "anisotropy_energy_meV_per_magnetic_atom": 0.1, "easy_axis": "[1 0 0.02]", "hard_axis": "[−0.12 0 1]", "direction_is_clear_of_the_k_point_error": true, "orbital_moments_μB": {"spins along [1 0 0.02]": {"Fe": 0.085, "Ru": 0.005}, "spins along b": {"Fe": 0.083, "Ru": 0.006}}}, "ground_state": {"method": "r²SCAN", "program": "dft", "energy_above_hull_meV_per_atom": 51, "magnetic_order": "antiferromagnetic"}, "notes_on_the_results": {"notes": ["Spin–orbit coupling is added to the collinear state by second variation. In r²SCAN the spin moments within atomic spheres are Fe ±2.77; Ge ±0.03 and 0.00 μB.", "The easiest direction is [1 0 0.02]. Spins along b cost 0.102 meV per magnetic atom more, and along [−0.12 0 1], the hardest, 0.487. The barrier between the first two is K = 0.177 MJ/m³, to within about 0.018 from the k-points and how they are summed. The order has less symmetry than the crystal, and this is for the domain whose spins are reversed by the shortest step along a and kept by that along b.", "In meV per magnetic atom, the energy along b less that along [1 0 0.02] is made of +0.127 from spin–orbit coupling in second variation with smearing, +0.005 from removing the smearing and −0.030 from the dipolar fields between the atoms (without a sample's shape). Half the change in each element's spin–orbit energy is La +0.033, Fe +0.148, Ru −0.073, Ge +0.007. That splits what two elements cause together equally between them, and would add up to the first part if second order were exact.", "Orbital moments are means over a site's atoms, projected on orthogonalised (Löwdin) atomic orbitals, in second variation, and positive where parallel to the atom's spin.", "The dipolar part is summed over the spin density of the run without spin–orbit coupling. It leaves out each atom's field on itself, taking an atom to be all the points that lie nearest to it. With touching spheres as the atoms, it would be −0.031 meV per magnetic atom, in place of −0.030.", "In its projected form, r²SCAN sees the spin density only along the direction that is being tested, so a tilt of the spins away from that direction has no exchange field.", "The finest k-mesh has 1,920 points. The directions' energies are summed on it by tetrahedra, which have no smearing but converge more slowly with the k-mesh. The density, the spin and orbital moments and the elements' shares have a Gaussian smearing of 0.1 eV. The PAW data and the cutoff, of 561 eV, are the defaults of the DFT code.", "The remaining notes are on the crystal's structure and ground state.", "In its magnetic order, a distortion strains the crystal by up to 0.4%, which is averaged out in the structure that is given."]}, "run_times": {"this_property": ["r²SCAN single point (10 atoms, 240 k-points, spin-polarised): 44 s on 8 vCPUs (Intel Xeon).", "NumPy and SciPy, dipolar sum over the spin density: 5 s on 8 vCPUs (Intel Xeon).", "r²SCAN single point with force-theorem magnetic anisotropy, continued from the converged state (10 atoms, 240 k-points, 1,920-point k-mesh for the non-self-consistent bands, spin-polarised): 17 min on 8 vCPUs (Intel Xeon).", "Together these used 2.3 vCPU-hours."]}}